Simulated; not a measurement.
{"step": "MoOBr* → MoO* + Br*", "face": "hexagonal MoSi₂(10-11)", "about": "Part of a network of reactions for the thermal atomic layer deposition of MoSi2 on itself. The slab was cut from the crystal at rev-vdW-DF2's lattice (a = 4.612, c = 6.600 Å), and is 6.8 Å thick, with its lowest 45% of atoms held and Si outermost. In rev-vdW-DF2 it had the lowest surface energy, by only 0.7%, of 24 endings of 6 low-index faces that aren't polar, each in its smallest cell, at chemical potentials midway between those of the film's equilibria with its two neighbouring solids. In rev-vdW-DF2's tests of this slab with Cl, CO and an adatom, a finer k-mesh than the energies' moved an energy of adsorption by up to 0.02 eV (1.5%), a wider cell (where the site was the same) by 0.02 eV (1.3%), and more held layers by 0.03 eV (2.0%), where the percentages are of those energies' mean size. The solid MoSi2 of a cycle's reactions is the usual form, against which this one's static energy is +0.028 eV an atom in rev-vdW-DF2. The film is taken to be this form of the crystal, though it may grow in another, or be amorphous.", "method": "Plane-wave PAW DFT in our DFT code. rev-vdW-DF2 made the structures and vibrations, from starts that learned potentials proposed, and r²SCAN+rVV10, optB88-vdW and RPBE are single points on those structures. optB88-vdW is close kin to rev-vdW-DF2, so their agreement shows little, and RPBE has no dispersion, so it binds large fragments too weakly. A star marks what is adsorbed. Each fragment is alone in its cell on a clean face, where a film that grows is crowded and rough. Energies are electronic, with no zero-point energy unless they say so. The slab is Mo18Si42, with its lowest 27 atoms held, in a cell of 1.07 nm² by 22.5 Å, with a dipole correction. Its k-mesh is 2×2 shifted for structures and 3×3 for energies, which are extrapolated from a Gaussian smearing of 0.2 eV. Each energy had a search for lower electronic states. rev-vdW-DF2's also tested for a magnet, and the other methods have spin only where it found one. Wavenumbers are with the slab held still, so by the reduced mass the stretch of a bond to one of its atoms is too low, by up to about half where that atom is much the lighter. Reactants and products are each at their lowest found, and apart, from runs that aren't among those timed here. Atoms count as bonded within 1.22 times the sum of their covalent radii plus 0.1 Å, and hollows of different stacking aren't told apart.", "search": "The learned potential PET-MAD began 18 scans and 40 guesses with the bonds half made, and refined the lowest, which it also tried at 24 other places. Another learned potential climbed from 32 copies of the lowest tops. DFT tried 3 of the lowest paths, and a lower one may exist. Moves between sites and conformers are taken to be faster than the step. One calculator jumped between all these structures, which is the likely cause of any warning on its trajectory's energy.", "known_errors": ["Against 15 barriers of small molecules on Ru, Rh, Ir and NiAl, derived from measurements (three are those of functionals that match molecular beams, one of them RPBE), the mean absolute error was 0.41 eV (46% of the mean size) in rev-vdW-DF2, 0.50 (55%) in r²SCAN+rVV10, 0.35 (39%) in optB88-vdW and 0.16 (18%) in RPBE. On average rev-vdW-DF2 put the 7 from the gas 0.56 eV (77%) too low, the 5 splittings on the surface 0.29 eV (31%) too low and the 3 recombinations 0.28 eV (22%) too high. In rev-vdW-DF2, 29 differences between them of over 0.2 eV (0.87 on average) were 58% off, and 86% had the right sign. So rev-vdW-DF2 missed our pass mark (0.2 eV and 25%, with differences under 50% off and 85% right in sign). RPBE met it. Trends between faces are barely tested. No measured case had a halogen, a precursor or a large ligand, or was on Mo or a silicide.", "In all 26 whole reactions that were checked against tabulated enthalpies (of metal halides, carbonyls and RuO₄), all four methods put the way from the gaseous precursor to the film too far uphill, by a mean 1.6 to 1.9 eV a molecule (47% to 57% of the mean size). Their spread doesn't show this error, and how it's shared among the steps is unknown.", "A random 162 steps were searched again on PET-MAD alone, about three times as hard and from another seed. In rev-vdW-DF2 its top was over 0.1 eV lower (about 14% of a typical barrier) in 24, and that much higher in 11. Only 10 of the lower ones were converged saddles that lead to the products, and those were at most 0.5 eV lower.", "As a test of the program alone, VASP made r²SCAN+rVV10 single points on the same structures for 1099 steps of smaller fragments without spin. Its barriers differed from our DFT code's by a mean 0.004 eV (0.6% of their mean size), and by at most 0.03."], "outcome": "The top is a saddle that was converged on DFT's forces, with a negative curvature along its mode. DFT relaxations from its two sides gave the structures before and after it. Those could stop at 0.05 eV/Å, so either may be a shelf and no true minimum.", "top_above_the_reactants_eV": {"rev-vdW-DF2": 0.97, "r²SCAN+rVV10": 0.8, "optB88-vdW": 1.08, "RPBE": 0.78, "range": "0.30 eV, 33% of their mean size (0.28 eV without RPBE)"}, "reaction_energy_eV": {"rev-vdW-DF2": 0.31, "r²SCAN+rVV10": 0.27, "optB88-vdW": 0.31, "RPBE": 0.36, "range": "0.09 eV, 29% of their mean size (0.04 eV without RPBE)", "signs": "agree"}, "rates": {"about": "By transition-state theory, at kT/h over the highest in free energy of the top and the two sides, with no tunnelling, diffusion or count of equivalent paths. Where two fragments meet, a constant is per site, and is to be multiplied by both coverages. The adsorbate's atoms vibrate harmonically on a rigid slab, with imaginary modes and those under 50 cm⁻¹ raised to that, which understates the entropy of what is loosely bound.", "°C": [200, 300, 400], "forward": {"rev-vdW-DF2_zero_point_change_to_the_top_eV": -0.01, "rev-vdW-DF2_prefactor_over_the_top_at_300_°C_per_s": "3.1e+12", "log10_rate_constant_per_s": {"rev-vdW-DF2": [2.2, 4.0, 5.3], "r²SCAN+rVV10": [4.1, 5.5, 6.6], "optB88-vdW": [1.1, 3.1, 4.5], "RPBE": [4.2, 5.7, 6.7], "range": [3.1, 2.6, 2.2], "range_without_RPBE": [3.0, 2.4, 2.1]}}, "backward": {"rev-vdW-DF2_zero_point_change_to_the_top_eV": -0.01, "rev-vdW-DF2_prefactor_over_the_top_at_300_°C_per_s": "3.8e+12", "log10_rate_constant_per_s": {"rev-vdW-DF2": [5.6, 6.8, 7.7], "r²SCAN+rVV10": [7.0, 8.0, 8.7], "optB88-vdW": [4.4, 5.9, 6.9], "RPBE": [8.1, 8.9, 9.5], "range": [3.7, 3.0, 2.6], "range_without_RPBE": [2.6, 2.1, 1.8]}}}, "in_rev-vdW-DF2": {"apart": {"MoOBr*": "Mo to 2 Mo and 3 Si; Br to 1 Si; O to 1 Mo and 1 Si", "MoO*": "Mo to 2 Mo and 3 Si; O to 1 Mo and 1 Si", "Br*": "Br to 1 Mo and 1 Si"}, "along_the_path": {"before": {"eV_against_the_top_on_the_structures_mesh": -0.46, "parting_Mo1–Br2_Å": 2.46, "bonded": "Mo to 1 Mo and 4 Si; O to 1 Si"}, "top": {"eV_against_the_top_on_the_structures_mesh": 0.0, "parting_Mo1–Br2_Å": 2.98, "bonded": "Mo to 1 Mo and 4 Si; Br to 1 Mo and 1 Si; O to 1 Si"}, "after": {"eV_against_the_top_on_the_structures_mesh": -0.12, "parting_Mo1–Br2_Å": 3.81, "bonded": "Mo to 1 Mo and 4 Si; Br to 1 Mo and 1 Si; O to 1 Si"}}, "at_the_top": {"bonds_to_the_slab_Å": {"Mo1–Si(s)": [2.39, 2.52, 2.56, 2.56], "Mo1–Mo(s)": [2.95], "Br2–Si(s)": [2.75], "Br2–Mo(s)": [2.87], "O3–Si(s)": [1.7]}, "own_bonds_Å": {"Mo1–Br2": 2.98, "Mo1–O3": 1.95}, "bader_charge_e": -1.17, "bader_charges_e": {"Mo1": 0.62, "Br2": -0.51, "O3": -1.28}, "work_function_eV": {"clean": 5.07, "with_it": 4.79}, "d_band_centre_of_the_bonded_atoms_when_clean_eV": -0.19, "largest_move_of_a_slab_atom_Å": 0.81, "wavenumbers_cm-1": "45i 90 108 127 168 219 240 443 643", "structure_Å": "Mo1 0.00 0.00 0.88; Br2 -1.34 2.63 1.31; O3 -0.40 -1.79 1.52; Mo(s) 0.35 1.22 -1.78; Si(s) 1.26 -1.12 -0.99; Si(s) -1.87 -0.03 -0.61; Si(s) -0.83 -2.23 -0.06; Si(s) 2.22 1.02 0.11; Mo(s) -0.97 4.07 -1.15; Si(s) -3.85 2.47 0.21"}}, "notes_on_the_results": {"doubts": ["Br* moves an atom of the slab by 0.8 Å, so it doesn't simply lie on the face as that was cut.", "The top moves an atom of the slab by 0.81 Å, so it doesn't simply lie on the face as that was cut."]}, "run_times": ["a search for a fragment's poses with the learned potential PET-MAD (63 atoms): 453 s on 16 vCPUs (AMD EPYC).", "a search for a step's saddles with the learned potential PET-MAD (63 atoms): 1,081 s on 16 vCPUs (AMD EPYC).", "rev-vdW-DF2 search for a saddle and its ends in our DFT code, with the learned potential PET-MAD choosing the steps, 2 runs (63 atoms): 383 to 928 s each on 16 vCPUs (AMD EPYC, Intel Xeon).", "rev-vdW-DF2 relaxation of a slab in our DFT code (60 atoms): 35 s on 16 vCPUs (Intel Xeon).", "rev-vdW-DF2 single point on a slab in our DFT code, with a search for lower electronic states, 3 runs (60 to 63 atoms): 17 to 308 s each on 16 vCPUs (AMD EPYC, Intel Xeon).", "r²SCAN+rVV10 single point on a slab in our DFT code, with a search for lower electronic states, 2 runs (60 to 63 atoms): 61 to 76 s each on 16 vCPUs (AMD EPYC).", "optB88-vdW single point on a slab in our DFT code, with a search for lower electronic states, 2 runs (60 to 63 atoms): 32 to 101 s each on 16 vCPUs (Intel Xeon).", "RPBE single point on a slab in our DFT code, with a search for lower electronic states, 2 runs (60 to 63 atoms): 34 to 47 s each on 16 vCPUs (Intel Xeon).", "searches for saddles and their ends with a learned potential, and not DFT (63 atoms): 26 s on one shared H100.", "rev-vdW-DF2 force constants of an adsorbate by finite differences in our DFT code (63 atoms): 151 s on 16 vCPUs (AMD EPYC)."]}